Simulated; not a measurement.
{"formula": "C11H7Cl2NS", "space_group": "P2_1", "property": "band gap", "method": {"name": "HSE06, without phonons or spin–orbit coupling, but for the values that name the coupling", "program": "dft", "known_error": "In our tests on crystals of molecules or rare-gas atoms, HSE06's gap was 2 to 4.6 eV narrower than our G₀W₀'s and 3.8 narrower than one measured band gap, though 0.3 above one edge of absorption."}, "notes": ["HSE06's band edges were sought on its k-mesh, at points where the ground state's bands lie at or near their edges, and where its own levels pointed to a narrower gap. So a place that symmetry doesn't fix is usually taken from those bands, and is only rough.", "Coordinates of k are in the reciprocal axes of the conventional cell."], "structure": {"cell": {"a": 7.347, "b": 7.949, "c": 8.757, "beta": 94.29}, "sites": [["C", "2a", 0.0192, 0, 0.2876], ["C", "2a", 0.1214, 0.1171, 0.0562], ["C", "2a", 0.1417, 0.379, 0.4586], ["C", "2a", 0.1482, 0.5776, 0.7529], ["C", "2a", 0.1574, 0.0194, 0.1869], ["C", "2a", 0.1578, 0.468, 0.3231], ["C", "2a", 0.1689, 0.6678, 0.8881], ["C", "2a", 0.2853, 0.2792, 0.5203], ["C", "2a", 0.3207, 0.4603, 0.252], ["C", "2a", 0.4479, 0.2742, 0.4495], ["C", "2a", 0.4662, 0.366, 0.3163], ["H", "2a", 0.0455, 0.5438, 0.2743], ["H", "2a", 0.261, 0.5655, 0.6811], ["H", "2a", 0.2689, 0.2067, 0.623], ["H", "2a", 0.2989, 0.726, 0.9239], ["H", "2a", 0.3334, 0.5295, 0.1468], ["H", "2a", 0.4057, 0.8646, 0.7372], ["H", "2a", 0.4401, 0.6984, 0.5009], ["N", "2a", 0.0362, 0.6893, 0.9828], ["S", "2a", 0.0688, 0.8823, 0.4547], ["Cl", "2a", 0.2931, 0.1479, 0.9325], ["Cl", "2a", 0.3638, 0.9209, 0.2241]], "relaxed_in": "r²SCAN+rVV10", "starting_structure": "a measured one from the Crystallography Open Database"}, "values": {"band_gap_eV": 4.29, "gap_type": "indirect", "valence_top_at": "near k = (0.5, 0.4, 0)", "conduction_bottom_at": "Γ", "least_direct_gap_eV": 4.4, "least_direct_gap_at": "near k = (0.21, 0.09, 0.13)", "band_gap_with_spin_orbit_eV": 4.28}, "ground_state": {"method": "r²SCAN+rVV10", "program": "dft", "energy_above_hull_meV_per_atom": 286, "band_gap_eV": 3.51, "magnetic_order": "none"}, "notes_on_the_results": {"notes": ["The gap with spin–orbit coupling is HSE06's, less the 0.01 eV that the coupling takes from the gap in r²SCAN on this structure.", "The remaining notes are on the crystal's structure and ground state.", "Its volume ends 7% smaller than in the measured structure from which it began. The calculation leaves out thermal and zero-point expansion."]}, "run_times": {"this_property": ["HSE06 single point with band energies (44 atoms, 12 k-points, bands at 8 k-points): 35 s on 16 vCPUs (AMD EPYC).", "r²SCAN single point, 2 runs (44 atoms): 8 s (3×3×3 k-mesh) and 19 s (80 k-points) on 16 vCPUs (AMD EPYC).", "r²SCAN single point with band energies, 3 runs (44 atoms, 3×3×3 k-mesh): from 16 s (bands at 31 k-points) to 28 s (bands at 65 k-points) on 16 vCPUs (AMD EPYC), summing to 60 s.", "r²SCAN+SOC single point with band energies (44 atoms, 3×3×3 k-mesh, with a search for the band edges over many further k-points): 93 s on 16 vCPUs (AMD EPYC).", "Together these used 57 vCPU-minutes.", "Of these, the runs added for a study of the band edges with spin–orbit coupling (methods run: r²SCAN, r²SCAN+SOC) used 48 vCPU-minutes.", "A calculation may also rest on runs that weren't added for it."]}}